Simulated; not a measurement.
{"subject": "Segregation of Cl in place of W to the (211) twin boundary of WSi2 (C11b)", "series": ["Guests in place of W at the (211) twin boundary of WSi2 (C11b), in which the guest changes", "Cl in place of W at the grain boundaries of WSi2 (C11b), in which the boundary changes"], "method": "Plane-wave PAW r²SCAN, at a cutoff of 360 eV, with no spin–orbit coupling, zero-point energy or entropy. The periodic cell has 162 sites and one guest for every 0.85 nm² of the boundary, 8.4 Å from its images. Its size is fixed, and its second boundary, whose atoms are held, is 12.9 Å away. The learned potential PET-MAD proposed forms at the boundary from 41 starts. r²SCAN relaxed 5 of those forms, mostly the likeliest to be lowest. The perfect crystal, in a cell of 81 sites, was searched likewise. Throughout, the perfect crystal included, the guest replaces one W atom. It may prefer another sort of site, which isn't compared here. A guest beside a vacancy wasn't tried, and a large one may lie lower there. Relaxations ran to 0.015 eV/Å, looser than the program's default, on 4 k-points with a Gaussian smearing of 0.25 eV. Each energy is a single point on 27 k-points, at a smearing of 0.15 eV, with a search for lower electronic states, extrapolated to no smearing. In those the program solves a few k-points and interpolates to the rest, which isn't its default, and the search's trials take a coarser mesh. The other cells' meshes are about as dense. The other methods are such single points on r²SCAN's lowest structures, scaled to their own volume of WSi2: PBEsol (390 eV, lengths × 0.9988) and RPBE (390 eV, lengths × 1.011). Neighbours are an element's atoms up to 1.25 times as far as its nearest. A Bader charge is left out where the program warned that the basins are ill-defined. A segregation energy is a form's energy less that of the guest's lowest form in the perfect crystal, so a negative one means that the boundary binds it. The perfect crystal's lowest form was also relaxed in r²SCAN in a cell of 432 sites. That changes its lowest energy by -0.03 eV in r²SCAN, -0.02 eV in PBEsol and -0.02 eV in RPBE, and the segregation energies count from there. Whether the guest would dissolve or precipitate isn't tested.", "known_errors": "In our tests on 6 cases in conducting compounds, twice the area moved the lowest segregation energy by 0.03 eV on average (3% of the mean size, and at most 0.05 eV), and the change in the work of separation by 0.02 eV on average (2% of the mean size, and at most 0.03 eV). Harder searches on other potentials found a form over 0.05 eV lower, in the bulk or at the boundary, in 1 of 20 random cases, and on the faces in 1 of 20. The wider cells were of NiAl, RuAl and TiN, the searches were in those, ZrN and TaN, and neither had a silicide or an antisite. In MoSi2 and WSi2 a defect's energy can converge slowly with the cell's size. So a weak binding's sign may differ at a lower coverage. ", "lab_check": "Too few measurements could be compared to pass or fail our segregation energies in conducting compounds. Against the only one, a loosely measured free energy in NiAl, r²SCAN bound the guest too strongly, by 438% of the measured size.", "clean_boundary": {"method": "r²SCAN", "crystal": "C11b", "disorientation_deg": 42.16, "energy_J_m2": 1.596, "excess_volume_A": 0.22, "work_of_separation_J_m2": 3.33, "roomiest_hole_radius_A": 2.23, "roomiest_hole_radius_in_the_bulk_A": 1.74, "repeat_in_coincidence_cells": 1, "found_by": "A search of 1,173 trials on interatomic potentials, ranked by the learned PET-MAD, varied the grains' slide, the boundary's number of atoms and its repeat, at the crystal's composition. r²SCAN relaxed the lowest candidates, and this is the lowest of those that ended soundly, or the simplest that ties with it."}, "doubts": ["Some of these results are doubtful; see the notes after them."], "in_the_perfect_crystal": [{"form": "in place of W", "r²SCAN": {"site_without_the_guest": {"neighbours": "10 Si at a mean 2.61 Å and 4 W at a mean 3.21 Å", "Voronoi_volume_A3": 13.4}, "guest_off_that_site_A": 0.89, "guest_to_neighbours_A": {"Si": [2.07, 2.45, 2.45, 2.45, 2.45]}, "guest_Voronoi_volume_A3": 14.2, "largest_move_of_the_host_A": 0.34, "guest_Bader_charge_e": -1.07}}], "at_the_boundary": [{"form": "in place of W, 1.5 Å from the plane", "such_places_per_nm2": 7.02, "r²SCAN": {"site_without_the_guest": {"neighbours": "9 Si at a mean 2.59 Å and 4 W at a mean 3.21 Å", "Voronoi_volume_A3": 14.1}, "guest_off_that_site_A": 1.17, "guest_to_neighbours_A": {"Si": [2.28, 2.51], "W": [2.51]}, "guest_Voronoi_volume_A3": 17.4, "largest_move_of_the_host_A": 0.92, "segregation_energy_eV": -2.32}}, {"form": "in place of W, 2.6 Å from the plane (the tightest site)", "such_places_per_nm2": 7.02, "r²SCAN": {"site_without_the_guest": {"neighbours": "9 Si at a mean 2.59 Å and 4 W at a mean 3.22 Å", "Voronoi_volume_A3": 13.8}, "guest_off_that_site_A": 0.97, "guest_to_neighbours_A": {"Si": [2.06, 2.46, 2.46, 2.54]}, "guest_Voronoi_volume_A3": 15.0, "largest_move_of_the_host_A": 0.41, "guest_Bader_charge_e": -1.01, "segregation_energy_eV": -1.36}}, {"form": "in place of W, 0.6 Å from the plane (the roomiest site)", "such_places_per_nm2": 3.51, "r²SCAN": {"site_without_the_guest": {"neighbours": "10 Si at a mean 2.65 Å and 4 W at a mean 3.30 Å", "Voronoi_volume_A3": 14.5}, "guest_off_that_site_A": 1.0, "guest_to_neighbours_A": {"Si": [2.26, 2.4, 2.46, 2.56], "W": [2.47]}, "guest_Voronoi_volume_A3": 15.1, "largest_move_of_the_host_A": 0.44, "guest_Bader_charge_e": -0.92, "segregation_energy_eV": -1.26}}], "lowest_form": {"segregation_energy_eV": {"r²SCAN": -2.32, "PBEsol": -1.91, "RPBE": -2.05}, "agreement": "The methods agree on the sign. In r²SCAN, PBEsol and RPBE the boundary binds the guest. They span 0.41 eV, or 18% of the largest."}, "cohesion": {"method": "The cell is parted at the weakest cut that was found for the clean boundary (others may be as weak) by 13 Å of vacuum, with a dipole correction, and relaxed. The change in the work of separation is the guest's energy on the faces less that in its lowest form at the boundary (Rice and Wang's measure), so a positive one strengthens it and a negative one embrittles it. This is ideal brittle parting, with no plasticity, and it matters only as far as the guest gathers there. r²SCAN relaxed 3 of the potential's forms on the faces.", "lab_check": "Too few measurements could be compared to pass or fail our changes to cohesion in conducting compounds. r²SCAN had the right sign for 0 of 2 guests that mechanical tests find to strengthen NiAl's boundaries, or for 2 of 2 with the guest left where the cut finds it. No other compound was checked.", "with_the_guest_in_its_lowest_form_on_or_just_under_either_face": {"form": "2.0 Å beyond the outermost plane of a face that ends in Si, with one W site left empty 3.8 Å away", "r²SCAN": {"site_without_the_guest": {"neighbours": "7 Si at a mean 2.55 Å and 2 W at a mean 3.13 Å"}, "guest_off_that_site_A": 3.79, "guest_to_neighbours_A": {"Si": [2.05]}, "largest_move_of_the_host_A": 1.04, "guest_Bader_charge_e": -0.78, "change_in_work_function_eV": -0.01, "segregation_energy_eV": -7.49}, "change_in_work_of_separation_eV_per_guest": {"r²SCAN": -5.17, "PBEsol": -4.89, "RPBE": -5.04}, "at_this_coverage": {"r²SCAN": {"J_m2": -0.97, "percent_of_the_clean_work": -29.1}}, "agreement": "The methods agree on the sign. In r²SCAN, PBEsol and RPBE it lowers the work of separation of the boundary. They span 0.28 eV, or 5% of the largest."}, "with_the_guest_left_where_that_cut_finds_it": "the same form"}, "structure": {"about": "The lowest form at the boundary, relaxed in r²SCAN, in Å, from the guest outwards. The boundary is normal to z.", "cell": [[9.336, 3.967, 0.0], [-2.873, 7.935, 0.0], [0.0, 0.0, 25.862]], "atoms": "Cl 0.00 0.00 0.00; Si -0.22 -0.96 -2.06; Si 1.21 -0.39 2.16; W 1.97 0.55 -1.46; Si 1.65 2.31 0.32; Si -1.03 -2.63 0.67; Si -0.18 1.68 -2.44; Si 1.98 -2.07 -0.96; Si -1.63 2.21 1.32; Si -3.12 -0.57 -0.55; Si -0.82 -1.71 2.72; W -0.85 0.77 3.21; Si -0.88 3.39 -0.49; Si 1.25 2.14 2.66; W -2.32 0.28 -2.84; Si -3.05 1.93 -0.90; W 1.33 -3.08 1.61; W -0.13 -3.43 -1.53; W 3.41 0.94 1.54; Si 3.27 -1.56 1.50; Si -2.35 -2.29 -2.36; Si 4.10 -0.62 -0.51; Si 2.00 3.12 -1.98; W -3.82 0.98 1.53; W 0.56 0.01 -4.29; Si 2.71 -1.14 -3.36; Si -3.94 -1.51 1.50; W -3.22 -3.19 -0.16; Si 0.56 -2.58 -3.83; Si -3.00 -0.60 3.51; Si 4.10 1.97 -1.02; Si 2.69 1.41 -3.81; Si -0.85 3.32 3.51; W 1.29 4.74 -0.09; W 2.04 0.50 4.46; Si 2.02 -2.07 4.01; Si -2.34 2.83 -3.34; Si -0.84 -4.45 2.18; Si -0.11 -0.90 5.00; W -0.17 4.23 -2.85; Si 3.19 3.74 1.62; Si -1.60 -1.39 -4.75; W -2.99 -3.20 3.07; Si -3.00 1.90 4.01; Si 0.55 2.58 -4.75; W -5.20 0.55 -1.51; Si 4.22 -0.62 3.52; Si -1.60 1.15 -5.22; W 4.82 0.27 -2.89; W -0.12 -3.45 4.46; Si -0.12 1.67 5.42; Si -2.29 -4.83 -1.92; Si -4.48 -1.13 -3.36; W 1.31 4.72 3.10; Si 4.86 -2.28 -2.39; Si -4.49 1.42 -3.78; W -1.61 -3.95 -4.29; Si 4.15 1.93 3.95; Si 2.05 3.08 4.93; Si -2.29 -2.30 5.39; W -2.28 0.26 5.90; W 2.70 3.98 -4.30; Si -3.02 -5.75 0.28; Si 1.29 -1.64 -6.19; W 3.43 -0.25 -5.69; W -3.74 -0.24 -5.66; Si 1.28 0.90 -6.61; W -5.14 0.52 4.47; Si 3.43 -2.81 -5.22; W -1.59 3.72 -5.68; Si -3.76 -2.82 -5.21; Si 2.75 -1.14 6.36; Si -3.00 -5.77 2.67; W -0.87 -0.52 -7.10; W -0.12 4.23 5.88; Si -2.28 -4.85 4.96; W 0.60 0.00 7.29; Si -2.28 2.82 6.36; Si 0.60 -2.58 6.83; Si -0.88 -3.07 -6.61; Si 3.44 2.32 -6.18; Si 5.58 -1.38 -4.75; Si 2.75 1.40 6.81; Si -3.74 2.33 -6.17; Si 4.90 -2.31 5.39; W 4.90 0.27 5.86; Si -4.43 -1.14 6.35; Si -0.86 2.05 -7.58; W 1.28 3.45 -7.10; Si -1.56 -1.40 7.76; Si 0.60 2.57 7.76; Si -4.44 1.39 6.79; Si -3.02 -1.91 -7.58; W -1.56 -3.96 7.28; Si -1.57 1.14 8.22; Si -3.05 0.62 -8.01; W 2.74 3.97 7.28; W 1.99 -0.77 -8.49; Si 4.16 -1.91 -7.58; Si 3.43 4.87 -6.61; Si 1.98 -3.35 -8.02; W -3.03 -4.48 -7.10; Si 4.13 0.62 -8.02; Si -0.11 -2.18 -8.99; W 3.47 -0.26 8.68; Si 3.46 -2.83 8.22; Si 2.05 1.78 -9.00; Si 1.31 -1.65 9.19; Si -0.13 0.36 -9.44; W -3.72 -0.26 8.68; Si -3.72 -2.82 8.22; W -3.03 3.19 -8.48; W -1.56 3.71 8.69; Si 5.62 -1.40 7.75; Si 1.30 0.89 9.62; W 4.15 3.19 -8.48; Si 3.47 2.32 9.18; Si -0.86 -3.08 9.61; W -0.85 -0.52 10.10; W -2.28 -1.01 -9.86; Si -3.72 2.31 9.18; W -0.13 2.96 -9.86; Si -2.28 -3.61 -9.44; Si -5.14 1.78 -8.99; Si 2.03 4.33 -9.44; Si -2.31 1.57 -10.21; W 1.30 3.44 10.10; Si -0.85 2.05 10.59; Si 2.71 -2.40 -10.21; W 4.90 -1.01 -9.86; Si -3.00 -1.92 10.58; Si 3.45 4.86 9.61; Si -4.47 -2.40 -10.21; Si -3.03 0.62 11.02; W -3.01 -4.49 10.10; W 0.66 -1.20 -11.43; Si 0.83 1.29 -11.43; Si 4.18 -1.92 10.58; W 2.01 -0.78 11.49; Si 1.99 -3.35 11.02; Si 4.15 0.62 11.02; Si -1.32 -2.68 -11.43; Si 3.07 0.02 -11.43; W 2.81 2.76 -11.43; Si 0.91 -3.95 -11.43; Si -4.12 0.02 -11.43; Si -0.10 -2.19 12.00; W -3.02 3.19 11.49; Si 2.05 1.78 12.00; Si -0.13 0.36 12.44; W 4.16 3.19 11.49; W -1.50 -5.17 -11.43; Si 2.99 5.26 -11.43; Si -2.31 1.57 -12.64; W -2.28 -1.01 12.86; Si 2.71 -2.40 -12.64; Si -2.28 -3.61 12.44; Si -5.13 1.78 12.00; W -0.13 2.96 12.86; Si 2.03 4.33 12.44; Si -4.47 -2.40 -12.64; W 4.90 -1.01 12.86"}, "notes_on_the_results": {"doubts": ["A form that counts at the boundary moves three or more of the host's atoms by over 0.6 Å in this narrow cell, so its energy may depend on the coverage. "]}, "run_times": ["relaxations with the learned potential PET-MAD, which propose the guest's sites, 3 runs (81 to 162 atoms): 41 to 325 s each on 16 vCPUs (AMD EPYC, Intel Xeon).", "r²SCAN relaxation, 19 runs (81 to 162 atoms): 34 to 630 s each on 8 vCPUs (AMD EPYC, Intel Xeon).", "r²SCAN single point, with a search for lower electronic states, in the DFT code, 4 runs (81 atoms): 218 to 269 s each on 8 vCPUs (AMD EPYC).", "PBEsol stresses of the perfect crystal, for its lattice, in the DFT code (3 atoms): 22 s on 16 vCPUs (AMD EPYC).", "PBEsol single point, with a search for lower electronic states, in the DFT code, 4 runs (81 atoms): 107 to 144 s each on 8 vCPUs (AMD EPYC, Intel Xeon).", "RPBE stresses of the perfect crystal, for its lattice, in the DFT code (3 atoms): 25 s on 16 vCPUs (AMD EPYC).", "RPBE single point, with a search for lower electronic states, in the DFT code, 4 runs (81 atoms): 99 to 165 s each on 8 vCPUs (AMD EPYC).", "r²SCAN single point, with a search for lower electronic states, in the DFT code, 4 runs (162 atoms): 508 to 602 s each on 16 vCPUs (AMD EPYC).", "PBEsol single point, with a search for lower electronic states, in the DFT code, 2 runs (162 atoms): 260 to 269 s each on 16 vCPUs (AMD EPYC).", "RPBE single point, with a search for lower electronic states, in the DFT code, 2 runs (162 atoms): 255 to 340 s each on 16 vCPUs (AMD EPYC).", "r²SCAN single point, with a search for lower electronic states, in the DFT code, 2 runs (162 atoms): 34 to 49 s each on one H200.", "PBEsol single point, with a search for lower electronic states, in the DFT code, 2 runs (162 atoms): 22 to 28 s each on one H200.", "RPBE single point, with a search for lower electronic states, in the DFT code, 2 runs (162 atoms): 26 to 34 s each on one H200.", "r²SCAN relaxation (432 atoms): 16 s on one H100.", "r²SCAN single point, with a search for lower electronic states, in the DFT code, 2 runs (432 atoms): 55 to 77 s each on one H100.", "PBEsol single point, with a search for lower electronic states, in the DFT code, 2 runs (432 atoms): 23 to 32 s each on one H100.", "RPBE single point, with a search for lower electronic states, in the DFT code, 2 runs (432 atoms): 25 to 35 s each on one H100."]}